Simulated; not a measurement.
{"formula": "Sr2Cu3AuSb4", "space_group": "P-4m2", "property": "Mössbauer parameters", "of": {"nucleus": "197Au"}, "method": {"name": "r²SCAN", "program": "dft", "known_error": "Those of linear gold(I) were 11 to 38% too small, and those of square-planar gold(III) up to 1.9 mm/s off, most of all where the measured one is near zero."}, "notes": ["Spin–orbit coupling is left out, which can move the gradients at and beside Au and Sb. In our tests it moved some heavy elements' by next to nothing, and Bi's in Bi₂Se₃ by over half."], "structure": {"cell": {"a": 4.623, "c": 10.868}, "sites": [["Sr", "2g", 0, 0.5, 0.2412], ["Cu", "1a", 0, 0, 0], ["Cu", "2g", 0, 0.5, 0.6269], ["Au", "1b", 0.5, 0.5, 0], ["Sb", "1c", 0.5, 0.5, 0.5], ["Sb", "1d", 0, 0, 0.5], ["Sb", "2g", 0, 0.5, 0.8622]], "relaxed_in": "r²SCAN", "starting_structure": "a calculated one from the Alexandria database"}, "values": {"sites": {"Au": {"isomer_shift_mm_per_s": null, "quadrupole_splitting_mm_per_s": -0.47, "Vzz_1e21_V_per_m2": -4.45, "asymmetry": 0, "Vzz_axis": "along c"}}}, "ground_state": {"method": "r²SCAN", "program": "dft", "energy_above_hull_meV_per_atom": 43, "magnetic_order": "none"}, "notes_on_the_results": {"notes": ["The parameters are for atoms at rest. Velocities are for the γ ray of 77.3 keV. The splitting has the sign of eQVzz, for the ground level's tabulated quadrupole moment Q of +547 mb (Stone, IAEA, INDC(NDS)-0833, 2021).", "At Au the isomer shift comes out as +1.10 mm/s.", "By Löwdin's projections in the DFT code, Au's d orbitals hold 9.70 electrons, and dxy + dx²−y² − (dxz + dyz)/2 − dz² is +0.03, with z along the axis of Vzz. These counts move charge from anions to cations, so they compare only between sites with like neighbours, and to about 0.03 electron. A positive imbalance makes Vzz more positive, but uneven p orbitals, which aren't counted, often outweigh it.", "The isomer shift is against a source in Pt, from the density at the nucleus by a straight line that is fitted to the measured shifts of 12 sites. It misses those by nearly a fifth of their range, so the shift isn't given as a value."]}, "run_times": {"this_property": ["r²SCAN single point with electric field gradients (10 atoms, 1,620 k-points): 1.8 min on 4 vCPUs (Intel Xeon).", "r²SCAN single point with electric field gradients on a coarser k-mesh as a check (10 atoms, 784 k-points): 50 s on 4 vCPUs (Intel Xeon).", "r²SCAN single point (10 atoms, 384 k-points): 44 s on 4 vCPUs (AMD EPYC).", "Together these used 13 vCPU-minutes."]}}